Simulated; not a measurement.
{"formula": "Zr3Ni", "space_group": "P4/mmm", "property": "electric field gradients and quadrupole couplings", "method": {"name": "r²SCAN", "program": "our DFT code", "known_error": "In our tests on 74 crystals, 83 quadrupole couplings of various elements lay typically 10% from the measured ones, and within 25% four times in five, though small ones can be far off."}, "notes": ["The gradients are for atoms at rest. Vzz is the tensor's principal value of largest size. A coupling is the size of eQVzz/h, for the isotope's tabulated quadrupole moment Q (Stone, IAEA, INDC(NDS)-0833, 2021). A site's number counts its element's sites in the structure's order.", "The gradient at Ni is less sure than the known error says. In our repeats of gradients over 0.3 × 10²¹ V/m² that passed our other checks, our DFT code's and VASP's sizes differed by over a quarter at 17 of 48 sites of Ni and 12 of 44 of Ir, against 4% of all others."], "caution": "Some of these results are doubtful; see the notes after them.", "structure": {"cell": {"a": 3.223, "c": 7.536}, "sites": [["Zr", "1a", 0, 0, 0], ["Zr", "2h", 0.5, 0.5, 0.2884], ["Ni", "1b", 0, 0, 0.5]], "relaxed_in": "r²SCAN", "starting_structure": "a calculated one from the Alexandria database"}, "values": {"sites": {"Zr1": {"Vzz_1e21_V_per_m2": 2.91, "asymmetry": 0.0, "isotope": "91Zr", "quadrupole_coupling_size_MHz": 12.4, "highest_NQR_line_MHz": 3.72}, "Zr2": {"Vzz_1e21_V_per_m2": 2.16, "asymmetry": 0.0, "isotope": "91Zr", "quadrupole_coupling_size_MHz": 9.21, "highest_NQR_line_MHz": 2.76}, "Ni": {"Vzz_1e21_V_per_m2": -0.7, "asymmetry": 0.0, "Vzz_axis": "along c", "isotope": "61Ni", "quadrupole_coupling_size_MHz": 2.73, "highest_NQR_line_MHz": 1.37}}}, "ground_state": {"method": "r²SCAN", "program": "our DFT code", "energy_above_hull_meV_per_atom": 60, "magnetic_order": "none"}, "notes_on_the_results": {"notes": ["By Löwdin's projections, Ni's d orbitals hold 8.84 electrons, and dxy + dx²−y² − (dxz + dyz)/2 − dz² is +0.03, with z along the axis of Vzz. These counts move charge from anions to cations, so they compare only between sites with like neighbours, and to about 0.03 electron. A positive imbalance makes Vzz more positive, but uneven p orbitals, which aren't counted, often outweigh it.", "At Zr1 and Zr2, a coarser mesh of k-points may change the gradient by up to a quarter, or by 0.04 × 10²¹ V/m² where it is small.", "The remaining notes are on the crystal's structure and ground state.", "Another structure of this formula, one built by analogy with a form of Zr₃Fe, in space group Cmcm, lies 55 meV per atom below the crystal."]}, "run_times": {"this_property": ["Our DFT code, r²SCAN single point with electric field gradients (4 atoms, 12,500 k-points): 30 s on 16 vCPUs (Intel Xeon).", "Our DFT code, r²SCAN single point with electric field gradients (4 atoms, 5,054 k-points): 36 s on 4 vCPUs (Intel Xeon).", "Our DFT code, r²SCAN single point (4 atoms, 2,700 k-points): 33 s on 4 vCPUs (Intel Xeon).", "Together these used 13 vCPU-minutes."]}}